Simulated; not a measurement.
{"formula": "Cs3AgCd2F9", "space_group": "P-3m1", "property": "electric field gradients and quadrupole couplings", "method": {"name": "r²SCAN", "program": "dft", "known_error": "In our tests on 74 crystals, none a known magnet or with a U, 83 quadrupole couplings lay typically 10% from the measured ones, but small ones can be far off, and in four salts with nearly degenerate d orbitals Fe's Mössbauer splittings were mostly 1.6 to 3 times too large."}, "notes": ["The gradients are for atoms at rest. Vzz is the tensor's principal value of largest size. A coupling is the size of eQVzz/h, for the isotope's tabulated quadrupole moment Q (Stone, IAEA, INDC(NDS)-0833, 2021). A site's number counts its element's sites in the structure's order.", "The gradients are those of the magnetic state, whose order, uneven filling of the orbitals or slight distortion can give a site a gradient or an asymmetry that the structure's symmetry forbids. Where it makes a site's atoms differ, the largest is given. An NQR line leaves out the hyperfine field of that order, which would split it.", "The remaining notes are on the crystal's structure and ground state.", "Without a U, r²SCAN can turn an insulating oxide or halide with moments into a metal.", "r²SCAN can give a metal moments that are too large, or that the real one lacks, and can choose the wrong order."], "caution": "Some of these results are doubtful; see the notes after them.", "structure": {"cell": {"a": 6.313, "c": 7.738}, "sites": [["Cs", "1a", 0, 0, 0], ["Cs", "2d", "1/3", "2/3", 0.3366], ["Ag", "1b", 0, 0, 0.5], ["Cd", "2d", "1/3", "2/3", 0.8338], ["F", "3e", 0.5, 0, 0], ["F", "6i", 0.1675, 0.8325, 0.667]], "relaxed_in": "r²SCAN", "starting_structure": "a calculated one from the Alexandria database"}, "values": {"sites": {"Cs1": {"Vzz_1e21_V_per_m2": -0.54, "asymmetry": 0.0, "Vzz_axis": "along c", "isotope": "133Cs", "quadrupole_coupling_size_MHz": 0.045, "highest_NQR_line_MHz": 0.01}, "Cs2": {"Vzz_1e21_V_per_m2": 0.31, "asymmetry": 0.0, "Vzz_axis": "along c", "isotope": "133Cs", "quadrupole_coupling_size_MHz": 0.026, "highest_NQR_line_MHz": 0.006}, "Ag": {"Vzz_1e21_V_per_m2": 0.13, "asymmetry": 0.0}, "Cd": {"Vzz_1e21_V_per_m2": -0.32, "asymmetry": 0.0}, "F1": {"Vzz_1e21_V_per_m2": 9.18, "asymmetry": 0.0}, "F2": {"Vzz_1e21_V_per_m2": 11.8, "asymmetry": 0.0}}}, "ground_state": {"method": "r²SCAN", "program": "dft", "energy_above_hull_meV_per_atom": 29, "magnetic_order": "ferromagnetic", "kind_of_order_is_decided_in_this_method": false}, "notes_on_the_results": {"notes": ["At Ag, Cd, F1 and F2, a coarser mesh of k-points may change the gradient by up to a quarter, or by 0.04 × 10²¹ V/m² where it is small.", "The remaining notes are on the crystal's structure and ground state.", "The magnetic order is undecided, since the lowest states are too close to rank with confidence.", "The Ag ions lie on a symmetry axis and, by a rough count from the net moment, may have their d level partly filled. Uniform strains that split it led to no clearly lower state, but no run started from a Jahn–Teller distortion that alternates from ion to ion. So r²SCAN could have missed a gap that needs such a distortion, or an order of the orbitals or charges.", "The ground state's Fermi level lies about 0.2 eV below a gap of about 3.1 eV, with 1 hole between them for every 15 atoms."]}, "run_times": {"this_property": ["r²SCAN single point with electric field gradients, 2 runs (15 atoms, spin-polarised): 21 s (900 k-points) and 32 s (448 k-points) on 16 vCPUs."]}}